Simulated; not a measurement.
{"material": "amorphous Sc₀.₇B₀.₃O₀.₉₁N₀.₃₉ on GaN", "family": "amorphous insulators on GaN and silicon carbide", "design": {"channel": "GaN", "host": "Sc", "guest": "B", "share": 0.3, "nitrogen": 0.3}, "what": "one periodic stack of amorphous Sc₀.₇B₀.₃O₀.₉₁N₀.₃₉ and GaN(0001), with two interfaces", "formula": "Ga120Sc37B16H18N143O54", "method": "Quenched from the melt with the learned potential PET-MAD, and partly relaxed in r²SCAN with the channel's inner planes held. The barriers use this stack's line-up, HSE06 edges for the channel, and dielectric-dependent PBE0 edges for the vibrating glass. The channel is two mirrored halves, whose backs are capped with hydrogen and face each other across a gap.", "check_against_measurements": {"summary": "Barriers for holes were compared with 18 photoemission values from three groups, mostly of simple oxides on GaN. A change of insulator within one group's values was 0.63 eV off, against 1.03 eV for predicting no change, but among the metal oxides alone it was hardly better than predicting no change. Barriers for electrons failed the same check (1.6 eV off, no better than no change), and oxynitrides, the interface's own dipole and the other properties are unchecked.", "properties": {"barrier for holes": {"bar": "missed, with an error in a change of 0.63 eV, where 0.5 was allowed and predicting no change gives 1.03", "least_change_taken_as_resolved": "0.65 eV"}}, "failed": {"barrier for electrons": "an error in a change of 1.63 eV, against a bar of 0.50 and 1.60 for predicting no change"}}, "known_limit": "Against 12 measured cases on GaN and SiC, ten of this method's conduction edges were within about 0.8 eV, as often high as low. MgO's was about 3 eV too low, and that of an oxide of Al and Ti 1.5 eV too high. So a change in the barrier for electrons between insulators was no better than predicting none.", "caveats": ["By our own rule, a cell is partly crystallised if its cations' strongest Bragg peak is over half a perfect crystal's. Glassy ones have 0.15 to 0.4 of it, and some lie between.", "The hybrid's gaps of these glasses can miss those of real films by about 2 eV either way. Silica's is 9.9 eV against a measured 8.9 (Afanas'ev and Stesmans, 2000), and MgO's barriers on GaN are 2.3 eV for holes and 0.1 for electrons, against a measured 1.2 and 2.8 (Supardan and colleagues, 2019)."], "quench_ps": 14.1, "partly_crystallised": false, "strongest_bragg_peak_of_the_cations": 0.303, "barriers_ev": {"electrons": 1.27, "holes": 0.492}, "r2scan_gap_at_one_k_point_ev": 1.875, "largest_force_left_ev_angstrom": 0.095, "structure_from_learned_potential": {"lattice_angstrom": [[9.567, 5.524, 0.0], [-9.567, 5.524, 0.0], [0.0, 0.0, 46.802]], "sites_fractional": [["Ga", 0.9974, 0.4955, 0.5989], ["Ga", 0.1616, 0.8265, 0.6003], ["Ga", 0.9972, 0.9961, 0.6011], ["Ga", 0.1629, 0.3289, 0.5979], ["Ga", 0.3334, 0.661, 0.5993], ["Ga", 0.3276, 0.1585, 0.5992], ["Ga", 0.497, 0.4957, 0.5998], ["Ga", 0.6648, 0.8306, 0.6007], ["Ga", 0.4977, 0.9954, 0.5994], ["Ga", 0.6634, 0.3288, 0.5968], ["Ga", 0.8318, 0.6634, 0.601], ["Ga", 0.8325, 0.1673, 0.5992], ["N", 0.1656, 0.6628, 0.5865], ["N", 0.3292, 0.9927, 0.5863], ["N", 0.1617, 0.1602, 0.5856], ["N", 0.3315, 0.4956, 0.585], ["N", 0.5, 0.8297, 0.5858], ["N", 0.4949, 0.3268, 0.5857], ["N", 0.6666, 0.6652, 0.5867], ["N", 0.8314, 0.9977, 0.5871], ["N", 0.6616, 0.161, 0.5847], ["N", 0.8314, 0.4998, 0.5851], ["N", 0.9973, 0.8291, 0.5866], ["N", 0.9985, 0.3309, 0.5844], ["Ga", 0.1667, 0.6663, 0.5443], ["Ga", 0.3329, 0.999, 0.5443], ["Ga", 0.1657, 0.1655, 0.544], ["Ga", 0.3333, 0.4997, 0.5438], ["Ga", 0.5005, 0.8329, 0.5442], ["Ga", 0.499, 0.3325, 0.5439], ["Ga", 0.6671, 0.6668, 0.5446], ["Ga", 0.8332, 0.9997, 0.5447], ["Ga", 0.666, 0.1655, 0.5435], ["Ga", 0.8336, 0.5009, 0.5438], ["Ga", 0.9995, 0.8327, 0.5446], ["Ga", 0.9998, 0.3331, 0.5434], ["N", 0.0, 0.5, 0.5303], ["N", 0.1667, 0.8333, 0.5303], ["N", 0.0, 0.0, 0.5303], ["N", 0.1667, 0.3333, 0.5303], ["N", 0.3333, 0.6667, 0.5303], ["N", 0.3333, 0.1667, 0.5303], ["N", 0.5, 0.5, 0.5303], ["N", 0.6667, 0.8333, 0.5303], ["N", 0.5, 0.0, 0.5303], ["N", 0.6667, 0.3333, 0.5303], ["N", 0.8333, 0.6667, 0.5303], ["N", 0.8333, 0.1667, 0.5303], ["Ga", 0.0, 0.5, 0.4885], ["Ga", 0.1667, 0.8333, 0.4885], ["Ga", 0.0, 0.0, 0.4885], ["Ga", 0.1667, 0.3333, 0.4885], ["Ga", 0.3333, 0.6667, 0.4885], ["Ga", 0.3333, 0.1667, 0.4885], ["Ga", 0.5, 0.5, 0.4885], ["Ga", 0.6667, 0.8333, 0.4885], ["Ga", 0.5, 0.0, 0.4885], ["Ga", 0.6667, 0.3333, 0.4885], ["Ga", 0.8333, 0.6667, 0.4885], ["Ga", 0.8333, 0.1667, 0.4885], ["N", 0.1667, 0.6667, 0.4748], ["N", 0.3333, 1.0, 0.4748], ["N", 0.1667, 0.1667, 0.4748], ["N", 0.3333, 0.5, 0.4748], ["N", 0.5, 0.8333, 0.4748], ["N", 0.5, 0.3333, 0.4748], ["N", 0.6667, 0.6667, 0.4748], ["N", 0.8333, 1.0, 0.4748], ["N", 0.6667, 0.1667, 0.4748], ["N", 0.8333, 0.5, 0.4748], ["N", 0.0, 0.8333, 0.4748], ["N", 1.0, 0.3333, 0.4748], ["Ga", 0.1667, 0.6667, 0.433], ["Ga", 0.3333, 1.0, 0.433], ["Ga", 0.1667, 0.1667, 0.433], ["Ga", 0.3333, 0.5, 0.433], ["Ga", 0.5, 0.8333, 0.433], ["Ga", 0.5, 0.3333, 0.433], ["Ga", 0.6667, 0.6667, 0.433], ["Ga", 0.8333, 1.0, 0.433], ["Ga", 0.6667, 0.1667, 0.433], ["Ga", 0.8333, 0.5, 0.433], ["Ga", 0.0, 0.8333, 0.433], ["Ga", 1.0, 0.3333, 0.433], ["N", 0.0, 0.5, 0.4193], ["N", 0.1667, 0.8333, 0.4193], ["N", 0.0, 0.0, 0.4193], ["N", 0.1667, 0.3333, 0.4193], ["N", 0.3333, 0.6667, 0.4193], ["N", 0.3333, 0.1667, 0.4193], ["N", 0.5, 0.5, 0.4193], ["N", 0.6667, 0.8333, 0.4193], ["N", 0.5, 0.0, 0.4193], ["N", 0.6667, 0.3333, 0.4193], ["N", 0.8333, 0.6667, 0.4193], ["N", 0.8333, 0.1667, 0.4193], ["Ga", 0.0, 0.5, 0.3775], ["Ga", 0.1667, 0.8333, 0.3775], ["Ga", 0.0, 0.0, 0.3775], ["Ga", 0.1667, 0.3333, 0.3775], ["Ga", 0.3333, 0.6667, 0.3775], ["Ga", 0.3333, 0.1667, 0.3775], ["Ga", 0.5, 0.5, 0.3775], ["Ga", 0.6667, 0.8333, 0.3775], ["Ga", 0.5, 0.0, 0.3775], ["Ga", 0.6667, 0.3333, 0.3775], ["Ga", 0.8333, 0.6667, 0.3775], ["Ga", 0.8333, 0.1667, 0.3775], ["N", 0.1667, 0.6667, 0.3638], ["N", 0.3333, 1.0, 0.3638], ["N", 0.1667, 0.1667, 0.3638], ["N", 0.3333, 0.5, 0.3638], ["N", 0.5, 0.8333, 0.3638], ["N", 0.5, 0.3333, 0.3638], ["N", 0.6667, 0.6667, 0.3638], ["N", 0.8333, 1.0, 0.3638], ["N", 0.6667, 0.1667, 0.3638], ["N", 0.8333, 0.5, 0.3638], ["N", 0.0, 0.8333, 0.3638], ["N", 1.0, 0.3333, 0.3638], ["H", 0.3333, 1.0, 0.3421], ["H", 0.1667, 0.1667, 0.3421], ["H", 0.3333, 0.5, 0.3421], ["H", 0.5, 0.8333, 0.3421], ["H", 0.6667, 0.6667, 0.3421], ["H", 0.6667, 0.1667, 0.3421], ["H", 0.8333, 0.5, 0.3421], ["H", 0.0, 0.8333, 0.3421], ["H", 1.0, 0.3333, 0.3421], ["Ga", 0.001, 0.4993, 0.999], ["Ga", 0.1702, 0.8338, 0.0027], ["Ga", 0.0023, 0.0034, 0.0002], ["Ga", 0.168, 0.3326, 0.0009], ["Ga", 0.3349, 0.6659, 0.9992], ["Ga", 0.3342, 0.1665, 0.9997], ["Ga", 0.5008, 0.4975, 0.0004], ["Ga", 0.6685, 0.8344, 0.9988], ["Ga", 0.5004, 0.9986, 0.999], ["Ga", 0.6629, 0.3321, 0.9992], ["Ga", 0.8349, 0.6681, 0.0019], ["Ga", 0.8342, 0.1678, 0.0004], ["N", 0.167, 0.6646, 0.0142], ["N", 0.3363, 0.0014, 0.0137], ["N", 0.1667, 0.1656, 0.0139], ["N", 0.3351, 0.4996, 0.0139], ["N", 0.5021, 0.8333, 0.0135], ["N", 0.5006, 0.3326, 0.0153], ["N", 0.6671, 0.6678, 0.0134], ["N", 0.8352, 0.0006, 0.0132], ["N", 0.6669, 0.1676, 0.0132], ["N", 0.8337, 0.4988, 0.0128], ["N", 0.0016, 0.8366, 0.0138], ["N", 0.9994, 0.3328, 0.0143], ["Ga", 0.1668, 0.6655, 0.0556], ["Ga", 0.3348, 0.0012, 0.0555], ["Ga", 0.1671, 0.1668, 0.0556], ["Ga", 0.3338, 0.5002, 0.0555], ["Ga", 0.5003, 0.8334, 0.055], ["Ga", 0.5003, 0.3333, 0.056], ["Ga", 0.666, 0.6669, 0.0554], ["Ga", 0.8334, 1.0, 0.0553], ["Ga", 0.6665, 0.1669, 0.0551], ["Ga", 0.8334, 0.4989, 0.0552], ["Ga", 0.0003, 0.8342, 0.0559], ["Ga", 0.9999, 0.3334, 0.0556], ["N", 0.0, 0.5, 0.0692], ["N", 0.1667, 0.8333, 0.0692], ["N", 0.0, 0.0, 0.0692], ["N", 0.1667, 0.3333, 0.0692], ["N", 0.3333, 0.6667, 0.0692], ["N", 0.3333, 0.1667, 0.0692], ["N", 0.5, 0.5, 0.0692], ["N", 0.6667, 0.8333, 0.0692], ["N", 0.5, 0.0, 0.0692], ["N", 0.6667, 0.3333, 0.0692], ["N", 0.8333, 0.6667, 0.0692], ["N", 0.8333, 0.1667, 0.0692], ["Ga", 0.0, 0.5, 0.111], ["Ga", 0.1667, 0.8333, 0.111], ["Ga", 0.0, 0.0, 0.111], ["Ga", 0.1667, 0.3333, 0.111], ["Ga", 0.3333, 0.6667, 0.111], ["Ga", 0.3333, 0.1667, 0.111], ["Ga", 0.5, 0.5, 0.111], ["Ga", 0.6667, 0.8333, 0.111], ["Ga", 0.5, 0.0, 0.111], ["Ga", 0.6667, 0.3333, 0.111], ["Ga", 0.8333, 0.6667, 0.111], ["Ga", 0.8333, 0.1667, 0.111], ["N", 0.1667, 0.6667, 0.1247], ["N", 0.3333, 1.0, 0.1247], ["N", 0.1667, 0.1667, 0.1247], ["N", 0.3333, 0.5, 0.1247], ["N", 0.5, 0.8333, 0.1247], ["N", 0.5, 0.3333, 0.1247], ["N", 0.6667, 0.6667, 0.1247], ["N", 0.8333, 1.0, 0.1247], ["N", 0.6667, 0.1667, 0.1247], ["N", 0.8333, 0.5, 0.1247], ["N", 0.0, 0.8333, 0.1247], ["N", 1.0, 0.3333, 0.1247], ["Ga", 0.1667, 0.6667, 0.1665], ["Ga", 0.3333, 1.0, 0.1665], ["Ga", 0.1667, 0.1667, 0.1665], ["Ga", 0.3333, 0.5, 0.1665], ["Ga", 0.5, 0.8333, 0.1665], ["Ga", 0.5, 0.3333, 0.1665], ["Ga", 0.6667, 0.6667, 0.1665], ["Ga", 0.8333, 1.0, 0.1665], ["Ga", 0.6667, 0.1667, 0.1665], ["Ga", 0.8333, 0.5, 0.1665], ["Ga", 0.0, 0.8333, 0.1665], ["Ga", 1.0, 0.3333, 0.1665], ["N", 0.0, 0.5, 0.1802], ["N", 0.1667, 0.8333, 0.1802], ["N", 0.0, 0.0, 0.1802], ["N", 0.1667, 0.3333, 0.1802], ["N", 0.3333, 0.6667, 0.1802], ["N", 0.3333, 0.1667, 0.1802], ["N", 0.5, 0.5, 0.1802], ["N", 0.6667, 0.8333, 0.1802], ["N", 0.5, 0.0, 0.1802], ["N", 0.6667, 0.3333, 0.1802], ["N", 0.8333, 0.6667, 0.1802], ["N", 0.8333, 0.1667, 0.1802], ["Ga", 0.0, 0.5, 0.222], ["Ga", 0.1667, 0.8333, 0.222], ["Ga", 0.0, 0.0, 0.222], ["Ga", 0.1667, 0.3333, 0.222], ["Ga", 0.3333, 0.6667, 0.222], ["Ga", 0.3333, 0.1667, 0.222], ["Ga", 0.5, 0.5, 0.222], ["Ga", 0.6667, 0.8333, 0.222], ["Ga", 0.5, 0.0, 0.222], ["Ga", 0.6667, 0.3333, 0.222], ["Ga", 0.8333, 0.6667, 0.222], ["Ga", 0.8333, 0.1667, 0.222], ["N", 0.1667, 0.6667, 0.2356], ["N", 0.3333, 1.0, 0.2356], ["N", 0.1667, 0.1667, 0.2356], ["N", 0.3333, 0.5, 0.2356], ["N", 0.5, 0.8333, 0.2356], ["N", 0.5, 0.3333, 0.2356], ["N", 0.6667, 0.6667, 0.2356], ["N", 0.8333, 1.0, 0.2356], ["N", 0.6667, 0.1667, 0.2356], ["N", 0.8333, 0.5, 0.2356], ["N", 0.0, 0.8333, 0.2356], ["N", 1.0, 0.3333, 0.2356], ["H", 0.3333, 1.0, 0.2574], ["H", 0.1667, 0.1667, 0.2574], ["H", 0.3333, 0.5, 0.2574], ["H", 0.5, 0.8333, 0.2574], ["H", 0.6667, 0.6667, 0.2574], ["H", 0.6667, 0.1667, 0.2574], ["H", 0.8333, 0.5, 0.2574], ["H", 0.0, 0.8333, 0.2574], ["H", 1.0, 0.3333, 0.2574], ["O", 0.4741, 0.0307, 0.7432], ["Sc", 0.6577, 0.4786, 0.6617], ["B", 0.3885, 0.1667, 0.8908], ["Sc", 0.281, 0.6145, 0.7102], ["Sc", 0.1806, 0.3502, 0.7664], ["O", 0.2001, 0.1765, 0.6955], ["B", 0.2601, 0.3113, 0.7084], ["O", 0.6716, 0.6652, 0.8525], ["N", 0.2414, 0.7749, 0.8536], ["O", 0.3408, 0.8056, 0.9092], ["O", 0.6655, 0.0028, 0.9143], ["N", 0.8202, 0.2002, 0.6387], ["B", 0.538, 0.6762, 0.7542], ["Sc", 0.983, 0.6209, 0.666], ["O", 0.6224, 0.1233, 0.6943], ["N", 0.5064, 0.4679, 0.9593], ["Sc", 0.9577, 0.1452, 0.8161], ["N", 0.954, 0.2372, 0.7765], ["Sc", 0.3278, 0.3201, 0.6576], ["N", 0.8586, 0.0977, 0.8595], ["Sc", 0.0091, 0.831, 0.9423], ["O", 0.1768, 0.5015, 0.7439], ["O", 0.7576, 0.1288, 0.7425], ["O", 0.4668, 0.1263, 0.8054], ["Sc", 0.6687, 0.1675, 0.9399], ["O", 0.6868, 0.8506, 0.959], ["Sc", 0.3306, 0.8203, 0.661], ["O", 0.1627, 0.3235, 0.6374], ["O", 0.2419, 0.7709, 0.7332], ["O", 0.9296, 0.2611, 0.6954], ["Sc", 0.343, 0.9919, 0.774], ["N", 0.3408, 0.6676, 0.959], ["B", 0.5717, 0.1733, 0.8218], ["Sc", 0.8355, 0.0126, 0.9363], ["N", 0.6222, 0.3226, 0.9576], ["O", 0.8232, 0.4762, 0.6901], ["O", 0.6677, 0.8355, 0.6424], ["O", 0.3135, 0.3265, 0.7364], ["Sc", 0.4576, 0.1441, 0.7062], ["O", 0.1143, 0.3864, 0.8749], ["O", 0.7407, 0.2529, 0.8979], ["Sc", 0.3903, 0.7146, 0.8735], ["O", 0.4879, 0.324, 0.6853], ["N", 0.9739, 0.3585, 0.8225], ["O", 0.8613, 0.9259, 0.8918], ["N", 0.9593, 0.4619, 0.6391], ["B", 0.1301, 0.3056, 0.8952], ["Sc", 0.3623, 0.5108, 0.9393], ["O", 0.6496, 0.4529, 0.8354], ["N", 0.0233, 0.4867, 0.9576], ["O", 0.4548, 0.0908, 0.8833], ["O", 0.3002, 0.1404, 0.6386], ["O", 0.1588, 0.8237, 0.9631], ["O", 0.8328, 0.6608, 0.6427], ["N", 0.8421, 0.9248, 0.8105], ["O", 0.6993, 0.3399, 0.6369], ["O", 0.1621, 0.2503, 0.8118], ["B", 0.9294, 0.3363, 0.7921], ["O", 0.2607, 0.3551, 0.9074], ["N", 0.4987, 0.49, 0.6396], ["O", 0.931, 0.8775, 0.7631], ["O", 0.9892, 0.8652, 0.6927], ["Sc", 0.1805, 0.6858, 0.9395], ["N", 0.481, 0.6501, 0.9071], ["O", 0.3498, 0.6681, 0.6386], ["O", 0.8659, 0.6587, 0.8319], ["Sc", 0.1849, 0.1782, 0.9349], ["Sc", 0.8311, 0.8318, 0.6661], ["Sc", 0.6597, 0.3492, 0.8749], ["Sc", 0.2785, 0.6711, 0.7702], ["O", 0.1476, 0.6029, 0.6811], ["O", 0.8465, 0.6771, 0.9616], ["Sc", 0.7445, 0.8757, 0.8509], ["Sc", 0.7701, 0.3081, 0.7159], ["Sc", 0.2491, 0.8939, 0.8885], ["O", 0.6068, 0.3211, 0.7314], ["N", 0.289, 0.4356, 0.6918], ["N", 0.2605, 0.8114, 0.7974], ["N", 0.6769, 0.222, 0.8402], ["O", 0.272, 0.5177, 0.7939], ["N", 0.9737, 0.1286, 0.7316], ["N", 0.0585, 0.7577, 0.9074], ["O", 0.2545, 0.0881, 0.9007], ["O", 0.5648, 0.8743, 0.8569], ["O", 0.9867, 0.9662, 0.6406], ["B", 0.9198, 0.0674, 0.8842], ["O", 0.5155, 0.9976, 0.9597], ["B", 0.25, 0.7943, 0.8255], ["Sc", 0.5777, 0.9511, 0.7257], ["O", 0.4636, 0.3092, 0.8873], ["B", 0.7245, 0.5957, 0.8378], ["B", 0.8831, 0.8937, 0.7865], ["O", 0.8108, 0.0064, 0.6904], ["Sc", 0.8368, 0.4548, 0.8209], ["N", 0.4841, 0.7587, 0.7514], ["B", 0.8908, 0.1608, 0.7506], ["Sc", 0.1593, 0.9856, 0.6636], ["Sc", 0.6948, 0.524, 0.9402], ["B", 0.0806, 0.4051, 0.9568], ["O", 0.2099, 0.9677, 0.7409], ["Sc", 0.5428, 0.4541, 0.7212], ["N", 0.347, 0.2027, 0.9601], ["N", 0.2891, 0.9427, 0.693], ["Sc", 0.4988, 0.5205, 0.8797], ["O", 0.6428, 0.6251, 0.6891], ["O", 0.1533, 0.814, 0.6412], ["Sc", 0.9117, 0.3096, 0.866], ["N", 0.0176, 0.1691, 0.9044], ["Sc", 0.9106, 0.6576, 0.8776], ["Sc", 0.499, 0.6517, 0.6621], ["Sc", 0.6757, 0.032, 0.66], ["B", 0.9058, 0.1306, 0.7044], ["Sc", 0.6294, 0.0602, 0.8752], ["O", 0.8251, 0.1608, 0.9602], ["Sc", 0.0441, 0.9872, 0.7269], ["Sc", 0.5099, 0.8267, 0.9363], ["O", 0.4628, 0.7926, 0.6907], ["N", 0.1534, 0.338, 0.9596], ["Sc", 0.2044, 0.4274, 0.8309], ["O", 0.5826, 0.5904, 0.7553], ["O", 0.492, 0.9757, 0.6392], ["O", 0.8647, 0.4049, 0.7816], ["O", 0.882, 0.4764, 0.8652], ["O", 0.0103, 0.0085, 0.9575], ["B", 0.4837, 0.3206, 0.9582], ["Sc", 0.0738, 0.3898, 0.6649], ["B", 0.8238, 0.332, 0.6392], ["O", 0.7188, 0.5386, 0.8974], ["O", 0.3778, 0.5493, 0.853], ["B", 0.246, 0.8867, 0.7211]]}, "structure_after_r2scan": {"lattice_angstrom": [[9.567, 5.524, 0.0], [-9.567, 5.524, 0.0], [0.0, 0.0, 46.802]], "sites_fractional": [["Ga", 0.9983, 0.4977, 0.5992], ["Ga", 0.1623, 0.8297, 0.6], ["Ga", 0.9969, 0.9982, 0.6008], ["Ga", 0.1634, 0.3317, 0.5983], ["Ga", 0.3343, 0.664, 0.5994], ["Ga", 0.3282, 0.1621, 0.5993], ["Ga", 0.4978, 0.4992, 0.5999], ["Ga", 0.6654, 0.8336, 0.6008], ["Ga", 0.4981, 0.9983, 0.5989], ["Ga", 0.6643, 0.3314, 0.5971], ["Ga", 0.8325, 0.6664, 0.6011], ["Ga", 0.8326, 0.1697, 0.5992], ["N", 0.166, 0.6653, 0.5866], ["N", 0.3293, 0.9959, 0.5862], ["N", 0.1621, 0.1631, 0.5858], ["N", 0.3317, 0.4981, 0.5851], ["N", 0.5006, 0.8322, 0.5857], ["N", 0.4961, 0.3297, 0.5859], ["N", 0.6678, 0.6686, 0.5867], ["N", 0.8315, 0.0003, 0.587], ["N", 0.662, 0.1641, 0.5845], ["N", 0.8323, 0.5022, 0.5853], ["N", 0.9977, 0.8315, 0.5864], ["N", 0.9992, 0.3333, 0.5845], ["Ga", 0.1667, 0.6664, 0.5444], ["Ga", 0.3329, 0.9995, 0.5443], ["Ga", 0.1657, 0.166, 0.5442], ["Ga", 0.3332, 0.4999, 0.5439], ["Ga", 0.5006, 0.8332, 0.5442], ["Ga", 0.4992, 0.3329, 0.5441], ["Ga", 0.6673, 0.6673, 0.5447], ["Ga", 0.8331, 1.0, 0.5447], ["Ga", 0.666, 0.166, 0.5435], ["Ga", 0.8337, 0.5013, 0.544], ["Ga", 0.9994, 0.8329, 0.5446], ["Ga", 0.0, 0.3334, 0.5436], ["N", 0.0, 0.5, 0.5303], ["N", 0.1667, 0.8333, 0.5303], ["N", 0.0, 0.0, 0.5303], ["N", 0.1667, 0.3333, 0.5303], ["N", 0.3333, 0.6667, 0.5303], ["N", 0.3333, 0.1667, 0.5303], ["N", 0.5, 0.5, 0.5303], ["N", 0.6667, 0.8333, 0.5303], ["N", 0.5, 0.0, 0.5303], ["N", 0.6667, 0.3333, 0.5303], ["N", 0.8333, 0.6667, 0.5303], ["N", 0.8333, 0.1667, 0.5303], ["Ga", 0.0, 0.5, 0.4885], ["Ga", 0.1667, 0.8333, 0.4885], ["Ga", 0.0, 0.0, 0.4885], ["Ga", 0.1667, 0.3333, 0.4885], ["Ga", 0.3333, 0.6667, 0.4885], ["Ga", 0.3333, 0.1667, 0.4885], ["Ga", 0.5, 0.5, 0.4885], ["Ga", 0.6667, 0.8333, 0.4885], ["Ga", 0.5, 0.0, 0.4885], ["Ga", 0.6667, 0.3333, 0.4885], ["Ga", 0.8333, 0.6667, 0.4885], ["Ga", 0.8333, 0.1667, 0.4885], ["N", 0.1667, 0.6667, 0.4748], ["N", 0.3333, 1.0, 0.4748], ["N", 0.1667, 0.1667, 0.4748], ["N", 0.3333, 0.5, 0.4748], ["N", 0.5, 0.8333, 0.4748], ["N", 0.5, 0.3333, 0.4748], ["N", 0.6667, 0.6667, 0.4748], ["N", 0.8333, 1.0, 0.4748], ["N", 0.6667, 0.1667, 0.4748], ["N", 0.8333, 0.5, 0.4748], ["N", 0.0, 0.8333, 0.4748], ["N", 1.0, 0.3333, 0.4748], ["Ga", 0.1667, 0.6667, 0.433], ["Ga", 0.3333, 1.0, 0.433], ["Ga", 0.1667, 0.1667, 0.433], ["Ga", 0.3333, 0.5, 0.433], ["Ga", 0.5, 0.8333, 0.433], ["Ga", 0.5, 0.3333, 0.433], ["Ga", 0.6667, 0.6667, 0.433], ["Ga", 0.8333, 1.0, 0.433], ["Ga", 0.6667, 0.1667, 0.433], ["Ga", 0.8333, 0.5, 0.433], ["Ga", 0.0, 0.8333, 0.433], ["Ga", 1.0, 0.3333, 0.433], ["N", 0.0, 0.5, 0.4193], ["N", 0.1667, 0.8333, 0.4193], ["N", 0.0, 0.0, 0.4193], ["N", 0.1667, 0.3333, 0.4193], ["N", 0.3333, 0.6667, 0.4193], ["N", 0.3333, 0.1667, 0.4193], ["N", 0.5, 0.5, 0.4193], ["N", 0.6667, 0.8333, 0.4193], ["N", 0.5, 0.0, 0.4193], ["N", 0.6667, 0.3333, 0.4193], ["N", 0.8333, 0.6667, 0.4193], ["N", 0.8333, 0.1667, 0.4193], ["Ga", 0.0, 0.5, 0.3775], ["Ga", 0.1667, 0.8333, 0.3775], ["Ga", 0.0, 0.0, 0.3775], ["Ga", 0.1667, 0.3333, 0.3775], ["Ga", 0.3333, 0.6667, 0.3775], ["Ga", 0.3333, 0.1667, 0.3775], ["Ga", 0.5, 0.5, 0.3775], ["Ga", 0.6667, 0.8333, 0.3775], ["Ga", 0.5, 0.0, 0.3775], ["Ga", 0.6667, 0.3333, 0.3775], ["Ga", 0.8333, 0.6667, 0.3775], ["Ga", 0.8333, 0.1667, 0.3775], ["N", 0.1667, 0.6667, 0.3638], ["N", 0.3333, 1.0, 0.3638], ["N", 0.1667, 0.1667, 0.3638], ["N", 0.3333, 0.5, 0.3638], ["N", 0.5, 0.8333, 0.3638], ["N", 0.5, 0.3333, 0.3638], ["N", 0.6667, 0.6667, 0.3638], ["N", 0.8333, 1.0, 0.3638], ["N", 0.6667, 0.1667, 0.3638], ["N", 0.8333, 0.5, 0.3638], ["N", 0.0, 0.8333, 0.3638], ["N", 1.0, 0.3333, 0.3638], ["H", 0.3333, 1.0, 0.3421], ["H", 0.1667, 0.1667, 0.3421], ["H", 0.3333, 0.5, 0.3421], ["H", 0.5, 0.8333, 0.3421], ["H", 0.6667, 0.6667, 0.3421], ["H", 0.6667, 0.1667, 0.3421], ["H", 0.8333, 0.5, 0.3421], ["H", 0.0, 0.8333, 0.3421], ["H", 1.0, 0.3333, 0.3421], ["Ga", 0.0021, 0.5003, 0.9989], ["Ga", 0.171, 0.8343, 0.0027], ["Ga", 0.0034, 0.0051, 0.9998], ["Ga", 0.1691, 0.3345, 0.0006], ["Ga", 0.336, 0.6679, 0.999], ["Ga", 0.3349, 0.168, 0.9996], ["Ga", 0.5025, 0.4988, 0.0004], ["Ga", 0.6698, 0.8363, 0.9986], ["Ga", 0.5015, 0.0004, 0.9988], ["Ga", 0.6636, 0.3329, 0.9994], ["Ga", 0.8361, 0.6698, 0.0019], ["Ga", 0.8351, 0.1689, 0.0002], ["N", 0.1675, 0.6654, 0.0142], ["N", 0.337, 0.0024, 0.0137], ["N", 0.1676, 0.1673, 0.0137], ["N", 0.3366, 0.501, 0.0138], ["N", 0.5037, 0.8353, 0.0133], ["N", 0.5014, 0.3337, 0.0154], ["N", 0.6683, 0.6694, 0.0133], ["N", 0.8365, 0.002, 0.0131], ["N", 0.6682, 0.1687, 0.0132], ["N", 0.8348, 0.5001, 0.0127], ["N", 0.0029, 0.8383, 0.0137], ["N", 0.0006, 0.3341, 0.0142], ["Ga", 0.1669, 0.6656, 0.0556], ["Ga", 0.335, 0.0013, 0.0554], ["Ga", 0.1671, 0.167, 0.0555], ["Ga", 0.334, 0.5004, 0.0553], ["Ga", 0.5004, 0.8336, 0.0549], ["Ga", 0.5003, 0.3334, 0.056], ["Ga", 0.666, 0.6671, 0.0553], ["Ga", 0.8336, 0.0002, 0.0552], ["Ga", 0.6665, 0.167, 0.0551], ["Ga", 0.8335, 0.499, 0.0551], ["Ga", 0.0004, 0.8346, 0.0558], ["Ga", 1.0, 0.3335, 0.0555], ["N", 0.0, 0.5, 0.0692], ["N", 0.1667, 0.8333, 0.0692], ["N", 0.0, 0.0, 0.0692], ["N", 0.1667, 0.3333, 0.0692], ["N", 0.3333, 0.6667, 0.0692], ["N", 0.3333, 0.1667, 0.0692], ["N", 0.5, 0.5, 0.0692], ["N", 0.6667, 0.8333, 0.0692], ["N", 0.5, 0.0, 0.0692], ["N", 0.6667, 0.3333, 0.0692], ["N", 0.8333, 0.6667, 0.0692], ["N", 0.8333, 0.1667, 0.0692], ["Ga", 0.0, 0.5, 0.111], ["Ga", 0.1667, 0.8333, 0.111], ["Ga", 0.0, 0.0, 0.111], ["Ga", 0.1667, 0.3333, 0.111], ["Ga", 0.3333, 0.6667, 0.111], ["Ga", 0.3333, 0.1667, 0.111], ["Ga", 0.5, 0.5, 0.111], ["Ga", 0.6667, 0.8333, 0.111], ["Ga", 0.5, 0.0, 0.111], ["Ga", 0.6667, 0.3333, 0.111], ["Ga", 0.8333, 0.6667, 0.111], ["Ga", 0.8333, 0.1667, 0.111], ["N", 0.1667, 0.6667, 0.1247], ["N", 0.3333, 1.0, 0.1247], ["N", 0.1667, 0.1667, 0.1247], ["N", 0.3333, 0.5, 0.1247], ["N", 0.5, 0.8333, 0.1247], ["N", 0.5, 0.3333, 0.1247], ["N", 0.6667, 0.6667, 0.1247], ["N", 0.8333, 1.0, 0.1247], ["N", 0.6667, 0.1667, 0.1247], ["N", 0.8333, 0.5, 0.1247], ["N", 0.0, 0.8333, 0.1247], ["N", 1.0, 0.3333, 0.1247], ["Ga", 0.1667, 0.6667, 0.1665], ["Ga", 0.3333, 1.0, 0.1665], ["Ga", 0.1667, 0.1667, 0.1665], ["Ga", 0.3333, 0.5, 0.1665], ["Ga", 0.5, 0.8333, 0.1665], ["Ga", 0.5, 0.3333, 0.1665], ["Ga", 0.6667, 0.6667, 0.1665], ["Ga", 0.8333, 1.0, 0.1665], ["Ga", 0.6667, 0.1667, 0.1665], ["Ga", 0.8333, 0.5, 0.1665], ["Ga", 0.0, 0.8333, 0.1665], ["Ga", 1.0, 0.3333, 0.1665], ["N", 0.0, 0.5, 0.1802], ["N", 0.1667, 0.8333, 0.1802], ["N", 0.0, 0.0, 0.1802], ["N", 0.1667, 0.3333, 0.1802], ["N", 0.3333, 0.6667, 0.1802], ["N", 0.3333, 0.1667, 0.1802], ["N", 0.5, 0.5, 0.1802], ["N", 0.6667, 0.8333, 0.1802], ["N", 0.5, 0.0, 0.1802], ["N", 0.6667, 0.3333, 0.1802], ["N", 0.8333, 0.6667, 0.1802], ["N", 0.8333, 0.1667, 0.1802], ["Ga", 0.0, 0.5, 0.222], ["Ga", 0.1667, 0.8333, 0.222], ["Ga", 0.0, 0.0, 0.222], ["Ga", 0.1667, 0.3333, 0.222], ["Ga", 0.3333, 0.6667, 0.222], ["Ga", 0.3333, 0.1667, 0.222], ["Ga", 0.5, 0.5, 0.222], ["Ga", 0.6667, 0.8333, 0.222], ["Ga", 0.5, 0.0, 0.222], ["Ga", 0.6667, 0.3333, 0.222], ["Ga", 0.8333, 0.6667, 0.222], ["Ga", 0.8333, 0.1667, 0.222], ["N", 0.1667, 0.6667, 0.2356], ["N", 0.3333, 1.0, 0.2356], ["N", 0.1667, 0.1667, 0.2356], ["N", 0.3333, 0.5, 0.2356], ["N", 0.5, 0.8333, 0.2356], ["N", 0.5, 0.3333, 0.2356], ["N", 0.6667, 0.6667, 0.2356], ["N", 0.8333, 1.0, 0.2356], ["N", 0.6667, 0.1667, 0.2356], ["N", 0.8333, 0.5, 0.2356], ["N", 0.0, 0.8333, 0.2356], ["N", 1.0, 0.3333, 0.2356], ["H", 0.3333, 1.0, 0.2574], ["H", 0.1667, 0.1667, 0.2574], ["H", 0.3333, 0.5, 0.2574], ["H", 0.5, 0.8333, 0.2574], ["H", 0.6667, 0.6667, 0.2574], ["H", 0.6667, 0.1667, 0.2574], ["H", 0.8333, 0.5, 0.2574], ["H", 0.0, 0.8333, 0.2574], ["H", 1.0, 0.3333, 0.2574], ["O", 0.4847, 0.0425, 0.7427], ["Sc", 0.661, 0.4865, 0.6619], ["B", 0.3928, 0.1712, 0.8914], ["Sc", 0.2902, 0.6361, 0.7112], ["Sc", 0.1924, 0.3748, 0.7677], ["O", 0.2054, 0.1976, 0.6962], ["B", 0.2667, 0.3332, 0.7088], ["O", 0.6832, 0.681, 0.8543], ["N", 0.2525, 0.7833, 0.8534], ["O", 0.3416, 0.808, 0.9093], ["O", 0.6683, 0.0097, 0.9142], ["N", 0.8157, 0.2022, 0.6381], ["B", 0.5444, 0.6934, 0.7534], ["Sc", 0.986, 0.6271, 0.6656], ["O", 0.6243, 0.1362, 0.6939], ["N", 0.5098, 0.471, 0.9594], ["Sc", 0.9671, 0.165, 0.8163], ["N", 0.9652, 0.2582, 0.7765], ["Sc", 0.33, 0.3271, 0.6581], ["N", 0.8631, 0.1128, 0.8596], ["Sc", 0.0126, 0.8353, 0.9426], ["O", 0.1872, 0.5227, 0.7446], ["O", 0.7669, 0.1542, 0.7425], ["O", 0.4814, 0.1614, 0.8042], ["Sc", 0.6714, 0.1723, 0.9397], ["O", 0.69, 0.8562, 0.959], ["Sc", 0.3315, 0.8282, 0.661], ["O", 0.1659, 0.3322, 0.6377], ["O", 0.2438, 0.7885, 0.7337], ["O", 0.9316, 0.2721, 0.6944], ["Sc", 0.3611, 0.0208, 0.7736], ["N", 0.3424, 0.6717, 0.959], ["B", 0.5811, 0.1966, 0.8216], ["Sc", 0.8377, 0.0173, 0.9358], ["N", 0.6241, 0.325, 0.958], ["O", 0.8252, 0.4872, 0.6897], ["O", 0.6686, 0.8416, 0.6423], ["O", 0.3212, 0.349, 0.7366], ["Sc", 0.4591, 0.1555, 0.7065], ["O", 0.1212, 0.4003, 0.8756], ["O", 0.7462, 0.2632, 0.8982], ["Sc", 0.3999, 0.7249, 0.8738], ["O", 0.4905, 0.3355, 0.6857], ["N", 0.98, 0.3757, 0.8231], ["O", 0.8663, 0.9381, 0.8913], ["N", 0.9635, 0.4656, 0.6395], ["B", 0.1363, 0.3163, 0.8954], ["Sc", 0.3664, 0.5164, 0.9395], ["O", 0.6512, 0.4661, 0.8364], ["N", 0.0238, 0.4894, 0.9574], ["O", 0.4595, 0.0957, 0.8839], ["O", 0.3002, 0.148, 0.6387], ["O", 0.1598, 0.8232, 0.9632], ["O", 0.8356, 0.6683, 0.6426], ["N", 0.8576, 0.9443, 0.8107], ["O", 0.7035, 0.3492, 0.637], ["O", 0.1713, 0.2745, 0.8121], ["B", 0.9378, 0.3549, 0.7924], ["O", 0.2666, 0.3634, 0.9075], ["N", 0.5009, 0.4972, 0.6396], ["O", 0.9581, 0.9041, 0.7639], ["O", 0.9937, 0.8879, 0.6932], ["Sc", 0.1822, 0.6886, 0.9391], ["N", 0.4861, 0.6574, 0.9077], ["O", 0.3492, 0.6728, 0.6386], ["O", 0.8694, 0.6709, 0.8314], ["Sc", 0.1887, 0.1832, 0.9346], ["Sc", 0.8307, 0.8386, 0.6668], ["Sc", 0.6636, 0.3584, 0.8754], ["Sc", 0.2886, 0.6959, 0.7705], ["O", 0.155, 0.6192, 0.6814], ["O", 0.8486, 0.6813, 0.9618], ["Sc", 0.7541, 0.8902, 0.8504], ["Sc", 0.7723, 0.3207, 0.7158], ["Sc", 0.2524, 0.8982, 0.8883], ["O", 0.6092, 0.333, 0.7315], ["N", 0.2977, 0.456, 0.6914], ["N", 0.2857, 0.8449, 0.7979], ["N", 0.6837, 0.2365, 0.8405], ["O", 0.2786, 0.5434, 0.7948], ["N", 0.9733, 0.1409, 0.7314], ["N", 0.0586, 0.7634, 0.9071], ["O", 0.2575, 0.0924, 0.9007], ["O", 0.574, 0.8854, 0.8571], ["O", 0.9851, 0.97, 0.6401], ["B", 0.9249, 0.0808, 0.8841], ["O", 0.5182, 0.0027, 0.9597], ["B", 0.2692, 0.8163, 0.8257], ["Sc", 0.5936, 0.9698, 0.7251], ["O", 0.4673, 0.3139, 0.8885], ["B", 0.7288, 0.6088, 0.8382], ["B", 0.9046, 0.9164, 0.787], ["O", 0.8011, 0.0157, 0.692], ["Sc", 0.8407, 0.4699, 0.8211], ["N", 0.4879, 0.7736, 0.75], ["B", 0.8994, 0.1814, 0.7508], ["Sc", 0.1586, 0.9899, 0.6629], ["Sc", 0.6986, 0.5264, 0.9406], ["B", 0.08, 0.4065, 0.9567], ["O", 0.2329, 0.0009, 0.7397], ["Sc", 0.548, 0.4686, 0.7215], ["N", 0.3494, 0.2066, 0.9601], ["N", 0.2915, 0.9542, 0.6922], ["Sc", 0.5063, 0.5283, 0.8803], ["O", 0.647, 0.635, 0.6886], ["O", 0.1531, 0.8197, 0.6408], ["Sc", 0.9187, 0.3263, 0.8666], ["N", 0.0241, 0.1796, 0.9042], ["Sc", 0.9055, 0.6693, 0.8779], ["Sc", 0.4988, 0.6585, 0.6626], ["Sc", 0.6717, 0.0381, 0.6603], ["B", 0.903, 0.142, 0.7047], ["Sc", 0.6371, 0.0712, 0.8747], ["O", 0.8276, 0.1644, 0.9601], ["Sc", 0.0611, 0.0151, 0.7266], ["Sc", 0.5124, 0.8327, 0.9364], ["O", 0.4699, 0.8098, 0.6899], ["N", 0.1558, 0.3422, 0.9594], ["Sc", 0.2114, 0.4499, 0.8314], ["O", 0.5926, 0.6106, 0.7547], ["O", 0.4911, 0.9811, 0.6385], ["O", 0.8709, 0.4215, 0.782], ["O", 0.8838, 0.4902, 0.8656], ["O", 0.0132, 0.0132, 0.9573], ["B", 0.4865, 0.3237, 0.9586], ["Sc", 0.0875, 0.4063, 0.666], ["B", 0.8261, 0.3365, 0.6395], ["O", 0.7169, 0.5452, 0.8982], ["O", 0.3881, 0.5602, 0.8535], ["B", 0.2536, 0.9046, 0.7209]]}, "definitions": "The barrier for holes is the channel's valence edge less the insulator's, and that for electrons is the insulator's conduction edge less the channel's. By our own rule, the glass's valence edge passes over one filled level for every 20 anions, which in oxides usually puts it 0.2 to 0.7 eV under the highest, and with nitrogen can put it further. Its conduction edge passes over up to as many empty levels that are spread over fewer than ten atoms.", "run_times": ["r²SCAN and HSE06 on the channel's crystal (4 atoms): 11 s on 16 vCPUs (Intel Xeon).", "melt, quench and vibrations of the glass with PET-MAD, 6 runs (115 atoms): 2,608 to 4,365 s each on 4 vCPUs (AMD EPYC).", "r²SCAN relaxation of the glass in the DFT code, 6 runs (115 atoms): 144 to 782 s each on 16 vCPUs (AMD EPYC, Intel Xeon).", "levels of the glass in the DFT code, once with HSE06 and twice with dielectric-dependent PBE0, 6 runs (115 atoms): 249 to 501 s each on 16 vCPUs (AMD EPYC, Intel Xeon).", "melt and quench of the insulator on the channel with PET-MAD, 10 runs (298 atoms): 774 to 1,953 s each on 16 vCPUs (AMD EPYC, Intel Xeon).", "r²SCAN relaxation of the stack in the DFT code, 10 runs (388 atoms): 407 to 899 s each on 16 vCPUs (AMD EPYC, Intel Xeon)."]}